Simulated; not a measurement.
{"formula": "Ba4Y2Fe2O11", "space_group": "Pmc2_1", "property": "magnetic ordering temperature, exchange couplings and magnons", "method": {"name": "r²SCAN+U (U = 2.5 eV on Fe) fit to collinear orders' energies, with a classical Monte Carlo", "program": "The DFT code and UppASD 6.0.2", "known_error": "On oxides and fluorides with a U it was mostly too low, and came within a quarter of the measured ordering temperature for 7 of 9 in our first test but only 1 of 11 in a second, where it gave 0.1 to 2 times the measured one, and it was far too high for a ferromagnetic iodide."}, "notes": ["These values belong to the calculated collinear order, which may well not be the real one, and another order would have others.", "The couplings are from the energies of collinear orders, with the relaxed crystal held. 19 runs were made, in cells of up to 76 atoms. The k-meshes have 16 to 36 points.", "The model leaves out anisotropy, which can hold a collinear order against a small gain.", "The Curie–Weiss temperature is much rougher than an ordering temperature, and can have the wrong sign where couplings compete.", "A coupling's neighbours are the number of such pairs that an atom of its first site has, on average.", "With the same couplings, quantum spins S would have mean-field and Curie–Weiss temperatures (S + 1)/S times as large as these classical ones.", "With a U the couplings and magnons may still be too strong. Classical spins order too low, which can hide that in the temperature.", "An element's sites are numbered as they come in the structure.", "The remaining notes are on the crystal's structure and ground state.", "In our tests on oxides, the gap in r²SCAN with a U missed measured ones by 0.5 eV on average, and was about as often too wide as too narrow.", "r²SCAN+U can choose the wrong magnetic order, or give one to a crystal that really has none."], "caution": "Some of these results are doubtful; see the notes after them.", "structure": {"cell": {"a": 8.117, "b": 12.127, "c": 6.06}, "sites": [["Ba", "4c", 0.2276, 0.1071, 0], ["Ba", "4c", 0.2378, 0.3685, 0.4735], ["Y", "2a", 0, 0.3738, 0.9747], ["Y", "2b", 0.5, 0.1253, 0.502], ["Fe", "2a", 0, 0.1379, 0.485], ["Fe", "2b", 0.5, 0.3408, 0.9761], ["O", "2a", 0, 0.0199, 0.2951], ["O", "2a", 0, 0.2364, 0.729], ["O", "2a", 0, 0.2534, 0.2499], ["O", "2a", 0, 0.4873, 0.698], ["O", "2b", 0.5, 0.0198, 0.7909], ["O", "2b", 0.5, 0.2529, 0.2154], ["O", "2b", 0.5, 0.2912, 0.6982], ["O", "4c", 0.2276, 0.1286, 0.5083], ["O", "4c", 0.2929, 0.3939, 0.9911]], "relaxed_in": "r²SCAN+U (U = 2.5 eV on Fe)", "starting_structure": "a measured one from the Crystallography Open Database"}, "values": {"curie_temperature_K": null, "mean_field_temperature_K": null, "curie_weiss_temperature_K": 13, "model_keeps_the_order": false, "magnon_bandwidth_meV": null, "mean_spins_with_what_they_induce_μB": {"Fe1": 4.0, "Fe2": 4.0}, "chief_couplings": [{"pair": "Fe1–Fe1", "distance_Å": 4.51, "neighbours": 2, "spins": "parallel", "J_meV": 6.4}, {"pair": "Fe1–Fe1", "distance_Å": 8.12, "neighbours": 2, "spins": "parallel", "J_meV": 0.69}, {"pair": "Fe2–Fe2", "distance_Å": 4.91, "neighbours": 2, "spins": "parallel", "J_meV": 0.28}, {"pair": "Fe2–Fe2", "distance_Å": 6.06, "neighbours": 2, "spins": "parallel", "J_meV": -1.62}, {"pair": "Fe2–Fe2", "distance_Å": 8.12, "neighbours": 2, "spins": "parallel", "J_meV": -0.33}, {"pair": "Fe2–Fe2", "distance_Å": 8.8, "neighbours": 2, "spins": "parallel", "J_meV": -0.14}, {"pair": "Fe1–Fe2", "distance_Å": 5.6, "neighbours": 2, "spins": "opposed", "J_meV": -0.13}, {"pair": "Fe1–Fe2", "distance_Å": 5.66, "neighbours": 2, "spins": "opposed", "J_meV": -0.88}]}, "ground_state": {"method": "r²SCAN+U", "program": "dft", "energy_above_hull_meV_per_atom": 12, "magnetic_order": "ferrimagnetic"}, "notes_on_the_results": {"notes": ["They are fitted to E = −Σ J e·e over pairs of unit vectors, so a positive J favours parallel spins. There are 11 couplings, out to 8.8 Å, which take in those of longer bonds. Of the couplings, 3 are too small to tell from none, and taken as none. The fit misses the energies by 0.04 meV per spin, where those energies span 8.6 meV per spin.", "All of one atom's couplings add up to: Fe1 +16.2, Fe2 −1.60 meV. In such a sum each counts as positive where it favours this order. In the model, parallel spins lie 2.0 meV per spin above this order, with the structure held.", "Cooled in UppASD, the model ends in a spiral or canted state, 1.0 meV per spin below this order. That gain is 21.6% of the cooled state's energy. In that state the Fe1–Fe2 pairs at 5.66 Å that are opposed in this order have a mean cosine of −0.27, and the Fe2–Fe2 pairs at 6.06 Å that are parallel in this order have a mean cosine of −0.85.", "In a classical Monte Carlo (UppASD) the cooled state orders at 17 K, against 56 K in mean field. Since that state isn't the collinear order that was calculated, neither of its temperatures is given as a value."]}, "run_times": {"this_property": ["r²SCAN+U single point, 19 runs (spin-polarised): from 38 s (38 atoms, 36 k-points) to 84 s (76 atoms, 16 k-points) on 16 vCPUs (AMD EPYC), summing to 21 min.", "UppASD, classical Heisenberg Monte Carlo temperature scan with the model's ground state (4 spins and 20 couplings per cell, supercells of some thousands of spins): 42 s on 16 vCPUs (Intel Xeon).", "Together these used 5.7 vCPU-hours."]}}